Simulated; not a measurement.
{"formula": "BaBi2F12", "space_group": "P-1", "property": "refractive index and optical absorption", "method": {"name": "r²SCAN+rVV10 by independent particles, moved to HSE06's gap, without excitons, local fields, phonons or spin–orbit coupling", "program": "dft", "known_error": "In our tests on 54 crystals with direct gaps over 1.2 eV, it missed the refractive index measured below the gap by 3% on average, while Abbe numbers were about a quarter too high, and absorption near the edge was often only half the measured."}, "notes": ["Local fields would lower the index and the absorption most for light polarised perpendicular to its layers. In our tests on four layered semiconductors, that index less the one within the layers was 0.2 to 0.6 too high, so a large birefringence may be half the real one, and a small one many times too small or of the wrong sign. If p, d or f levels of Bi form a band edge, spin–orbit coupling mixes them, which can brighten a weak or forbidden transition, though not one that parity forbids, and can shrink the spread between polarisations.", "The onsets rest on HSE06's gap, which is too narrow in such halides, and leave out excitons, which lower a real edge and so take back part of that error. In our tests on five, that gap lay from 1.5 eV under the measured edge of absorption to 0.3 above it.", "The remaining notes are on the crystal's structure and ground state.", "The gap of a halide in r²SCAN+rVV10 is typically 25 to 35% too narrow, by our tests."], "caution": "The crystal's structure or ground state is in some doubt; see the notes after the results.", "values": {"refractive_index_at_long_wavelengths": 1.62, "electronic_permittivity": 2.62, "refractive_index_at_589_nm": 1.64, "refractive_index_at_589_nm_by_polarisation": {"at 45° from b": 1.63, "at 19° from a": 1.64, "at 29° from c": 1.66}, "birefringence_at_long_wavelengths": 0.028, "birefringence_at_589_nm": 0.03, "abbe_number": 38, "onset_of_direct_absorption_at_1_per_μm_eV": 4.88, "onset_above_band_gap_eV": 0.04, "onset_of_direct_absorption_at_10_per_μm_eV": 5.2, "direct_absorption_at_589_nm_per_μm": 0, "efficiency_of_an_ideal_solar_cell_0.5_μm_thick_by_direct_absorption_percent": 0.0}, "structure": {"cell": {"a": 4.957, "b": 4.97, "c": 9.002, "alpha": 102.12, "beta": 91.42, "gamma": 97.22}, "sites": [["Ba", "1a", 0, 0, 0], ["Bi", "2i", 0.4047, 0.3083, 0.7122], ["F", "2i", 0.1116, 0.4605, 0.8519], ["F", "2i", 0.1667, 0.9466, 0.7056], ["F", "2i", 0.2351, 0.406, 0.5352], ["F", "2i", 0.2933, 0.8642, 0.3908], ["F", "2i", 0.3693, 0.3193, 0.2177], ["F", "2i", 0.4555, 0.7808, 0.0888]], "relaxed_in": "r²SCAN+rVV10", "starting_structure": "a guess, made by putting other elements into another crystal's structure, and relaxing or resizing it with learned potentials"}, "ground_state": {"method": "r²SCAN+rVV10", "program": "dft", "energy_above_hull_meV_per_atom": 0, "magnetic_order": "none"}, "notes_on_the_results": {"notes": ["Every transition is moved up by 1.41 eV, which makes the least direct gap 4.84 eV, as in HSE06. That is also its band gap.", "The transition across r²SCAN+rVV10's least direct gap, at Γ, is weak: its Kane energy 2|p|²/m is 0.33 eV, as a mean over polarisations. The first transition at that point whose mean Kane energy is 1 eV or more lies 2.83 eV higher.", "Some polarisation reaches 1 per μm at 4.85 eV, and at 4.94 eV all of them do, a spread of 0.09 eV. The first polarisation lies at 7° from a and the last at 15° from c, 84° apart.", "Up to 12 eV, the mean ε₂, smoothed, has peaks of 1.6 at 5.6 eV and 6.3 at 8.6 eV.", "The remaining notes are on the crystal's structure and ground state.", "Learned potentials relaxed some other structures of this formula and put them higher, and DFT didn't calculate them, so one may still be lower."]}, "run_times": {"this_property": ["HSE06 single point with band energies (15 atoms, 24 k-points, bands at 5 k-points): 19 s on 16 vCPUs (AMD EPYC).", "r²SCAN+rVV10 single point with independent-particle optics, 2 runs (15 atoms, 90 k-points): 13 s (1 k-point for the optics, 30 empty bands) and 2.9 min (51 empty bands) on 16 vCPUs (AMD EPYC).", "Together these used 54 vCPU-minutes."]}}